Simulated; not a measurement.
{"formula": "BaYMnTe4", "space_group": "P2_1/m", "property": "magnetic ordering temperature, exchange couplings and magnons", "method": {"name": "r²SCAN linear response, with a classical Monte Carlo", "program": "The DFT code and UppASD 6.0.2", "known_error": "On insulators it came within a fifth of the measured ordering temperature for 10 of 16 in our first test, but within a quarter for only 3 of 11 in a second, where it gave 0.5 to 5 times the measured one."}, "notes": ["These values belong to the calculated collinear order, which may well not be the real one, and another order would have others.", "The spins are turned slightly, with all the electrons free to relax, and the energy is mapped on E = −Σ J e·e over pairs of unit vectors, so a positive J favours parallel spins.", "The response is on a k-mesh of 27 points, with 292 empty bands and a smearing of 0.05 eV.", "The model leaves out anisotropy, which can hold a collinear order against a small gain.", "The Curie–Weiss temperature is much rougher than an ordering temperature, and can have the wrong sign where couplings compete.", "A coupling's neighbours are the number of such pairs that an atom of its first site has, on average.", "With the same couplings, quantum spins S would have mean-field and Curie–Weiss temperatures (S + 1)/S times as large as these classical ones.", "For Cr, Mn, Fe and Ni, r²SCAN's couplings are about 1.1 to 1.7 times too strong (judging by Alaei et al., arXiv:2504.15764). Classical spins order too low, which partly hides that in the temperature.", "The values leave out spin–orbit coupling.", "The remaining notes are on the crystal's structure and ground state.", "The ground state leaves out spin–orbit coupling, which may narrow or close its gap.", "Without a U, the gap in r²SCAN+rVV10 of a compound with moments on an open d shell can be several times too narrow.", "r²SCAN+rVV10 can choose the wrong magnetic order, or give one to a crystal that really has none."], "caution": "Some of these results are doubtful; see the notes after them.", "values": {"neel_temperature_K": null, "mean_field_temperature_K": null, "curie_weiss_temperature_K": -226, "model_keeps_the_order": false, "magnon_bandwidth_meV": null, "mean_spins_with_what_they_induce_μB": {"Mn": 4.84}, "chief_couplings": [{"pair": "Mn–Mn", "distance_Å": 5.32, "neighbours": 2, "spins": "half opposed", "J_meV": -10.8}, {"pair": "Mn–Mn", "distance_Å": 6.55, "neighbours": 2, "spins": "opposed", "J_meV": -12.8}, {"pair": "Mn–Mn", "distance_Å": 7.01, "neighbours": 2, "spins": "half opposed", "J_meV": -0.5}, {"pair": "Mn–Mn", "distance_Å": 7.65, "neighbours": 2, "spins": "opposed", "J_meV": -4.1}, {"pair": "Mn–Mn", "distance_Å": 8.7, "neighbours": 1, "spins": "opposed", "J_meV": -0.8}, {"pair": "Mn–Mn", "distance_Å": 8.7, "neighbours": 1, "spins": "parallel", "J_meV": -0.4}, {"pair": "Mn–Mn", "distance_Å": 13.1, "neighbours": 2, "spins": "parallel", "J_meV": -1.1}]}, "structure": {"cell": {"a": 7.649, "b": 6.552, "c": 9.522, "beta": 107.76}, "sites": [["Ba", "2e", 0.242, 0.25, 0.0576], ["Y", "2e", 0.2659, 0.25, 0.5637], ["Mn", "2e", 0.7415, 0.25, 0.6786], ["Te", "2e", 0.5589, 0.25, 0.3978], ["Te", "2e", 0.5676, 0.25, 0.8762], ["Te", "4f", 0.0222, 0.5092, 0.7192]], "relaxed_in": "r²SCAN+rVV10", "starting_structure": "a calculated one from the Alexandria database"}, "ground_state": {"method": "r²SCAN+rVV10", "program": "dft", "energy_above_hull_meV_per_atom": 75, "magnetic_order": "antiferromagnetic"}, "notes_on_the_results": {"notes": ["In this calculation it is an insulator.", "All of one atom's couplings add up to: Mn +35.9 meV. In such a sum each counts as positive where it favours this order. The model fades them out between 7 and 14 Å, and each sum is of the faded ones, though the chief couplings are given whole. Pairs that the crystal's symmetry relates have different couplings in this order, which no Heisenberg model on a rigid lattice would give. One cause may be that the order strains the cell, so that the pairs' lengths differ from those listed by up to 0.17 Å. The couplings are therefore averaged, and then add up to: Mn +33.0 meV. In the model, parallel spins lie 46 meV per spin above this order, with the structure held.", "Cooled in UppASD, the model ends in a spiral or canted state, 1.3 meV per spin below this order. That gain is 7.4% of the cooled state's energy. In that state the Mn–Mn pairs at 5.32 Å that are parallel in this order have a mean cosine of −0.25, and the Mn–Mn pairs at 5.32 Å that are opposed in this order have a mean cosine of −0.23. That is for the averaged couplings. With those that were calculated, a small turn lowers this order's energy.", "In a classical Monte Carlo (UppASD) the cooled state orders at 54 K, against 134 K in mean field. Since that state isn't the collinear order that was calculated, neither of its temperatures is given as a value. Couplings from small turns may not hold so far from the calculated order, so they suggest only that turning some spins would lower it. In one direction its order has next to no stiffness, since its layers or chains are hardly coupled or since couplings cancel, and a lone layer or chain of such spins never quite orders. So the Monte Carlo's figure is only an estimate: the temperature at which the order spreads across the finite sample that was simulated, or across one of its layers. Whether and where the real crystal orders would depend on its anisotropy and on quantum fluctuations, which are left out.", "The remaining notes are on the crystal's structure and ground state.", "In its magnetic order, a distortion strains the crystal by up to 1.0% and shifts atoms by up to 0.10 Å, which is averaged out in the structure that is given."]}, "run_times": {"this_property": ["r²SCAN single point (28 atoms, 3×3×3 k-mesh, spin-polarised, light settings): 14 s on 16 vCPUs (AMD EPYC).", "r²SCAN single point with exchange couplings (28 atoms, 3×3×3 k-mesh, spin-polarised): 7.4 min on 32 vCPUs (AMD EPYC).", "UppASD, classical Heisenberg Monte Carlo temperature scan with the model's ground state (4 spins and 96 couplings per cell, supercells of some thousands of spins): 3.8 min on 16 vCPUs (AMD EPYC).", "Together these used 5.0 vCPU-hours."]}}